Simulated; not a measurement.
{"formula": "InNbO4", "space_group": "Cmmm", "property": "band gap", "method": {"name": "HSE06, without phonons or spin–orbit coupling, but for the values that name the coupling", "program": "dft", "known_error": "In our tests on 25 oxides of early transition metals to which it gave 2 to 4 eV, HSE06 missed the measured gap, mostly an edge of absorption, by 0.4 eV on average, and was usually too wide."}, "caution": "The crystal's structure or ground state is in some doubt; see the notes after the results.", "values": {"band_gap_eV": 3.58, "gap_type": "direct", "valence_top_at": "Γ", "conduction_bottom_at": "Γ", "least_direct_gap_eV": 3.58, "band_gap_with_spin_orbit_eV": 3.58}, "structure": {"cell": {"a": 6.753, "b": 6.974, "c": 3.148}, "sites": [["In", "2a", 0, 0, 0], ["Nb", "2c", 0.5, 0, 0.5], ["O", "4h", 0.2106, 0, 0.5], ["O", "4i", 0, 0.3182, 0]], "relaxed_in": "r²SCAN", "starting_structure": "a calculated one from the Alexandria database"}, "ground_state": {"method": "r²SCAN", "program": "dft", "energy_above_hull_meV_per_atom": 55, "band_gap_eV": 2.53, "magnetic_order": "none"}, "notes_on_the_results": {"notes": ["Spin–orbit coupling doesn't change the gap in r²SCAN on this structure, and so is taken not to change HSE06's.", "The remaining notes are on the crystal's structure and ground state.", "The crystal lies 55 meV per atom above another structure of this formula, a measured one (COD 1524100) in space group P2/c."]}, "run_times": {"this_property": ["HSE06 single point (6 atoms, 128 k-points): 8 s on 16 vCPUs (AMD EPYC).", "r²SCAN+SOC single point with band energies (6 atoms, 128 k-points, with a search for the band edges over many further k-points): 8 s on 16 vCPUs (AMD EPYC).", "Together these used 4.3 vCPU-minutes.", "Of these, the runs added for a study of the band edges with spin–orbit coupling (methods run: r²SCAN+SOC) used 2.1 vCPU-minutes.", "A calculation may also rest on runs that weren't added for it."]}}